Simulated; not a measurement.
{"series": "recombinative desorption, as the cover of the other sites changes (reaction: H* + H* → H₂(g); crystal: Si; face: (001)-2×1; a guest atom: with one Sn atom in the nearest like top site that isn't bonded to the site; at neighbouring atoms of two dimers in one row (Si–H and Si–H))", "what_changes": "the cover of the other sites", "about": "These values are gathered from the members' own records, and the series may have further members that aren't given here. A pair of members is compared in the methods that have both. The methods disagree on it if two put it in opposite orders, each by more than any stated margin, and it's otherwise too close to tell if one is within that margin. Signs are counted likewise. A percentage is null where the mean size is within the margin. Agreement between methods doesn't show that they're right.", "quantities": [{"quantity": "the barrier from the lowest earlier minimum on the surface to the saddle, in eV", "methods_and_checks": ["Plane-wave PAW DFT on slabs in the DFT code, with no zero-point terms. A learned potential proposed the structures, r²SCAN+rVV10 converged them, and any other method is a single point on those. This sort of step missed our check against measurements. Against 6 measured barriers to the desorption of H₂ from Si, Ge and diamond, and of HCl and HBr from Ge, with zero-point terms added and the lowest of our mechanisms for each, r²SCAN+rVV10 was off by 0.33 eV on average (15% of their mean size), and too high in 4. On the same structures the error was 0.34 eV (15%) in HSE06-D3(BJ), 0.43 eV (19%) in rev-vdW-DF2, 0.49 eV (21%) in RPBE. Of 8 differences over 0.3 eV between those cases, r²SCAN+rVV10 had the right sign in 8, and was off by 0.63 eV (39%) on average. Most of the references rest on desorption peaks with an assumed prefactor, and are uncertain by about 15%. The largest misses, on diamond, are each for one mechanism. RPBE has no dispersion term, so can put a state that dispersion binds, as it does a large adsorbed molecule, far too high. The methods' agreement is therefore also counted without it."], "members": [{"member": "H", "r²SCAN+rVV10": 2.33, "HSE06-D3(BJ)": 2.31, "rev-vdW-DF2": 2.08, "RPBE": 2.12, "ωB97M-V": 2.82}, {"member": "none", "note": "Its own record lists a doubt. In one of its states a bare dimer is flat, and the methods disagree on what that costs.", "r²SCAN+rVV10": 2.25, "HSE06-D3(BJ)": 2.22, "rev-vdW-DF2": 1.99, "RPBE": 2.03}], "agreement": {"margin": 0.03, "all methods but RPBE": {"on_each_member's_sign": {"agree": 2, "disagree": 0}, "on_each_pair's_order": {"agree": 1, "disagree": 0}}, "all methods": {"on_each_member's_sign": {"agree": 2, "disagree": 0}, "on_each_pair's_order": {"agree": 1, "disagree": 0}}, "HSE06-D3(BJ) against r²SCAN+rVV10": {"on_each_member's_sign": {"agree": 2, "disagree": 0}, "on_each_pair's_order": {"agree": 1, "disagree": 0}, "mean_difference": -0.025, "mean_absolute_difference_as_percent_of_the_mean_size": 1.1, "mean_absolute_difference_in_changes_between_members_as_percent_of_their_mean_size": 12.5}, "rev-vdW-DF2 against r²SCAN+rVV10": {"on_each_member's_sign": {"agree": 2, "disagree": 0}, "on_each_pair's_order": {"agree": 1, "disagree": 0}, "mean_difference": -0.255, "mean_absolute_difference_as_percent_of_the_mean_size": 11.1, "mean_absolute_difference_in_changes_between_members_as_percent_of_their_mean_size": 12.5}, "RPBE against r²SCAN+rVV10": {"on_each_member's_sign": {"agree": 2, "disagree": 0}, "on_each_pair's_order": {"agree": 1, "disagree": 0}, "mean_difference": -0.215, "mean_absolute_difference_as_percent_of_the_mean_size": 9.4, "mean_absolute_difference_in_changes_between_members_as_percent_of_their_mean_size": 12.5}}}, {"quantity": "the largest rise on the whole way from the reactants to the products, any desorption included, in eV", "methods_and_checks": ["Plane-wave PAW DFT on slabs in the DFT code, with no zero-point terms. A learned potential proposed the structures, r²SCAN+rVV10 converged them, and any other method is a single point on those. This sort of step missed our check against measurements. Against 6 measured barriers to the desorption of H₂ from Si, Ge and diamond, and of HCl and HBr from Ge, with zero-point terms added and the lowest of our mechanisms for each, r²SCAN+rVV10 was off by 0.33 eV on average (15% of their mean size), and too high in 4. On the same structures the error was 0.34 eV (15%) in HSE06-D3(BJ), 0.43 eV (19%) in rev-vdW-DF2, 0.49 eV (21%) in RPBE. Of 8 differences over 0.3 eV between those cases, r²SCAN+rVV10 had the right sign in 8, and was off by 0.63 eV (39%) on average. Most of the references rest on desorption peaks with an assumed prefactor, and are uncertain by about 15%. The largest misses, on diamond, are each for one mechanism. RPBE has no dispersion term, so can put a state that dispersion binds, as it does a large adsorbed molecule, far too high. The methods' agreement is therefore also counted without it."], "members": [{"member": "H", "r²SCAN+rVV10": 2.33, "HSE06-D3(BJ)": 2.33, "rev-vdW-DF2": 2.24, "RPBE": 2.12, "ωB97M-V": 2.82}, {"member": "none", "note": "Its own record lists a doubt. In one of its states a bare dimer is flat, and the methods disagree on what that costs.", "r²SCAN+rVV10": 2.25, "HSE06-D3(BJ)": 2.22, "rev-vdW-DF2": 1.99, "RPBE": 2.03}], "agreement": {"margin": 0.03, "all methods but RPBE": {"on_each_member's_sign": {"agree": 2, "disagree": 0}, "on_each_pair's_order": {"agree": 1, "disagree": 0}}, "all methods": {"on_each_member's_sign": {"agree": 2, "disagree": 0}, "on_each_pair's_order": {"agree": 1, "disagree": 0}}, "HSE06-D3(BJ) against r²SCAN+rVV10": {"on_each_member's_sign": {"agree": 2, "disagree": 0}, "on_each_pair's_order": {"agree": 1, "disagree": 0}, "mean_difference": -0.015, "mean_absolute_difference_as_percent_of_the_mean_size": 0.7, "mean_absolute_difference_in_changes_between_members_as_percent_of_their_mean_size": 37.5}, "rev-vdW-DF2 against r²SCAN+rVV10": {"on_each_member's_sign": {"agree": 2, "disagree": 0}, "on_each_pair's_order": {"agree": 1, "disagree": 0}, "mean_difference": -0.175, "mean_absolute_difference_as_percent_of_the_mean_size": 7.6, "mean_absolute_difference_in_changes_between_members_as_percent_of_their_mean_size": 212.5}, "RPBE against r²SCAN+rVV10": {"on_each_member's_sign": {"agree": 2, "disagree": 0}, "on_each_pair's_order": {"agree": 1, "disagree": 0}, "mean_difference": -0.215, "mean_absolute_difference_as_percent_of_the_mean_size": 9.4, "mean_absolute_difference_in_changes_between_members_as_percent_of_their_mean_size": 12.5}}}, {"quantity": "the reaction energy, in eV", "methods_and_checks": ["Plane-wave PAW DFT on slabs in the DFT code, with no zero-point terms. A learned potential proposed the structures, r²SCAN+rVV10 converged them, and any other method is a single point on those. This sort of step missed our check against measurements. Against 6 measured barriers to the desorption of H₂ from Si, Ge and diamond, and of HCl and HBr from Ge, with zero-point terms added and the lowest of our mechanisms for each, r²SCAN+rVV10 was off by 0.33 eV on average (15% of their mean size), and too high in 4. On the same structures the error was 0.34 eV (15%) in HSE06-D3(BJ), 0.43 eV (19%) in rev-vdW-DF2, 0.49 eV (21%) in RPBE. Of 8 differences over 0.3 eV between those cases, r²SCAN+rVV10 had the right sign in 8, and was off by 0.63 eV (39%) on average. Most of the references rest on desorption peaks with an assumed prefactor, and are uncertain by about 15%. The largest misses, on diamond, are each for one mechanism. RPBE has no dispersion term, so can put a state that dispersion binds, as it does a large adsorbed molecule, far too high. The methods' agreement is therefore also counted without it."], "members": [{"member": "H", "r²SCAN+rVV10": 2.31, "HSE06-D3(BJ)": 2.33, "rev-vdW-DF2": 2.24, "RPBE": 2.09, "ωB97M-V": 2.72}, {"member": "none", "note": "Its own record lists a doubt. In one of its states a bare dimer is flat, and the methods disagree on what that costs.", "r²SCAN+rVV10": 1.9, "HSE06-D3(BJ)": 1.81, "rev-vdW-DF2": 1.45, "RPBE": 1.31}], "agreement": {"margin": 0.03, "all methods but RPBE": {"on_each_member's_sign": {"agree": 2, "disagree": 0}, "on_each_pair's_order": {"agree": 1, "disagree": 0}}, "all methods": {"on_each_member's_sign": {"agree": 2, "disagree": 0}, "on_each_pair's_order": {"agree": 1, "disagree": 0}}, "HSE06-D3(BJ) against r²SCAN+rVV10": {"on_each_member's_sign": {"agree": 2, "disagree": 0}, "on_each_pair's_order": {"agree": 1, "disagree": 0}, "mean_difference": -0.035, "mean_absolute_difference_as_percent_of_the_mean_size": 2.6, "mean_absolute_difference_in_changes_between_members_as_percent_of_their_mean_size": 26.8}, "rev-vdW-DF2 against r²SCAN+rVV10": {"on_each_member's_sign": {"agree": 2, "disagree": 0}, "on_each_pair's_order": {"agree": 1, "disagree": 0}, "mean_difference": -0.26, "mean_absolute_difference_as_percent_of_the_mean_size": 12.4, "mean_absolute_difference_in_changes_between_members_as_percent_of_their_mean_size": 92.7}, "RPBE against r²SCAN+rVV10": {"on_each_member's_sign": {"agree": 2, "disagree": 0}, "on_each_pair's_order": {"agree": 1, "disagree": 0}, "mean_difference": -0.405, "mean_absolute_difference_as_percent_of_the_mean_size": 19.2, "mean_absolute_difference_in_changes_between_members_as_percent_of_their_mean_size": 90.2}}}]}